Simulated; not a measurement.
{"kind": "the pinning of a ferroelectric domain wall by a point defect", "material": "HfO₂", "phase": "the polar orthorhombic phase (Pca2₁), with its long axis a, its polar and spacer layers of oxygen stacked along b, and its polar axis c. Its non-polar parent is taken as the cubic fluorite", "condition": "on its own relaxed lattice", "wall": "180° wall on (010), with the tetragonal pattern kept and the polar layers in register", "domains": "B is A under the operation (−a,b,−c) about a cation's site of the cubic fluorite. The tetragonal pattern is the oxygen columns' alternating shift along a.", "route": "As the wall moves, each oxygen stays within its own tetrahedron of cations.", "defect": "Ta in place of Hf paired with N in place of O, neutral", "site": "at (0, 0, 0) and (0.25, −0.25, 0.25) of the non-polar parent's cell. The oxygen's site has 3 cation neighbours in A and 3 in B", "method": "Plane-wave PAW DFT at 0 K, with no applied field and no zero-point energy, in our DFT code, whose builds are named with the runs below. The main method is r²SCAN+rVV10, on whose forces the structures were relaxed. The periodic cell has 216 sites and two walls, and is 45 Å long. Its vectors are held at the clean cell's, midway through a step. The defect repeats every 7.3 Å along the wall, one to 53 Å², and every energy is for that area. One wall was put at 4 places, 5.0 Å apart. At each, the defect began on its own site, wherever the switching had carried that, and its diffusion wasn't searched. Deep in a domain the defect lies 13.2 Å or more from either wall. Each time DFT relaxed it, the learned potential PET-MAD then relaxed 11 shaken copies, and DFT tried the lowest other forms that it found, and those from the wall's other places, if any. PET-MAD also relaxed up to 12 starts each time with one nearby oxygen moved by about 1 Å. DFT tried up to three low forms from those, and any like forms from the other places, short of a hop, which lowered none of the structures. Switching carries one part of the defect along, and a wall that leaves it behind wasn't calculated. A wall's stated distance leaves out any slide or lean of under a fifth of a step. At its lowest place, the host's moves and any empty site count from a clean cell whose wall lies only about there, which can shift them by 0.1 Å or more. A climbing elastic band joins each place to the next. It began on the clean wall's path, and on another too where PET-MAD found a lower one from other orders of the moving rows. The values in r²SCAN, PBEsol, LDA and HSE06 are single points on the main method's structures, stretched to each one's own lattice, which tend to agree better than separate relaxations would. At this wall the LDA can favour the form halfway through a step, where it usually has no point. So its barriers, which count from a band's ends, can lie far under its highest climbs, as they did by 21 to 69% in three alloys that are rich in Zr. Our DFT code's energies are on a shifted 2×2×1 k-mesh, at a cutoff of 540 eV (510 in HSE06). Its search for lower electronic states was on for each of those points, which were closed shells, without spin.", "numerical_checks": "For 55 cases in AlN, GaN and ZnO, a cell of 1.5 or 2 times the area, with longer columns, changed 54 bindings by 0.012 eV on average (7% of their mean size, and 0.15 eV at most, though some under 0.04 eV rose by half or more), and one by 0.22 eV, or 46% (GaN's N vacancy with a charge of +3, which took another form in the wider cell). But the barrier through the defect, less the clean wall's, fell in 46 of the 47 that have one, on average by about 100% of its mean size, and in nine enough to change its sign. For three defects in PbTiO₃, at 2.25 times the area, those two changes were 27% and 87%. For six at HfO₂'s Pbca wall, at twice the area, they were 7% and 104%, and for a charged vacancy the second changed sign. At another of HfO₂'s (010) walls three bindings fell by 8 to 38%, most for a charged vacancy that had held the wall partway through a step. So barriers, and such bindings, hold only for the cell that is named. Other walls of fluorites, and the niobates, hadn't been compared so. In 16 cases VASP's bindings on the same structures differed by 4% on average. Three times as many shaken copies changed none of 15 defects in AlN, HfO₂ and PbTiO₃ by over 1 meV, but shakes can miss a lower form altogether. Only fluorites can have had such starts, and the method says if they did. ", "series": ["The 180° wall on (010), with the tetragonal pattern kept and the polar layers in register, moving so that each oxygen stays within its own tetrahedron of cations, in HfO₂, on its own relaxed lattice, with a defect at (0, 0, 0) and (0.25, −0.25, 0.25) of the non-polar parent's cell, in a supercell of 216 sites, changing the defect", "The 180° wall on (010), with the tetragonal pattern kept and the polar layers in register, moving so that each oxygen stays within its own tetrahedron of cations, with Ta in place of a cation paired with N in place of O, neutral, at (0, 0, 0) and (0.25, −0.25, 0.25) of the non-polar parent's cell, in a supercell of 216 sites, changing the crystal"], "lab_check": "No measured wall energy, barrier or binding energy was found for HfO₂ or ZrO₂, so these values are unchecked. Of the first twelve 180° walls calculated in Hf₀.₅Zr₀.₅O₂, the main method's lowest is the one that is locally Pbca, which is the one that has been imaged (PMC8814215). That is a weak test, since earlier calculations agree. A preprint's line scans find more La at two of HfO₂'s walls than in the domains (arXiv:2603.15041), and our mark, set beforehand, was that La paired with a vacancy binds by over 0.05 eV at more than half of the walls. It does so at four of the six that were calculated, one of them by only 0.07 eV, and the other two give no binding, since the vacancy hops. That too is weak, as it tests only a sign, and our rule for telling a hop was settled after those runs.", "frame": "The wall lies in the xy plane, with the domain A above it and B below, and a step moves it upwards, so that B grows. From the non-polar parent, A's cations are shifted against its anions towards +x, and B's towards −x, and at a 90° wall both towards +z as well. A row is a line of atoms along x.", "meanings": "The binding energy is how far the lowest of the wall's places lies below the defect deep in the domain that it prefers. It's about zero or negative for a defect that repels the wall. It's counted from the named site, and another may be far lower even in a domain. The highest climb is the largest rise from any place to a later one as the wall passes, where steps beyond those calculated are taken to have the clean barrier.", "binding_energy_eV": {"r²SCAN+rVV10": 0.107, "r²SCAN": 0.102, "PBEsol": 0.101, "LDA": 0.108, "HSE06": 0.106}, "energy_deep_in_B_less_that_deep_in_A_eV": {"r²SCAN+rVV10": 0.485, "r²SCAN": 0.476, "PBEsol": 0.457, "LDA": 0.474, "HSE06": 0.492}, "clean_wall's_barrier_eV": {"r²SCAN+rVV10": 0.264, "r²SCAN": 0.282, "PBEsol": 0.234, "LDA": 0.191, "HSE06": 0.254}, "barrier_of_the_step_through_the_defect_upwards_and_downwards_eV": {"r²SCAN+rVV10": [0.278, 0.044], "r²SCAN": [0.279, 0.075], "PBEsol": [0.228, 0.047], "HSE06": [0.249, 0.07]}, "highest_climb_to_pass_the_defect_upwards_and_downwards_eV": {"r²SCAN+rVV10": [0.856, 0.37], "r²SCAN": [0.859, 0.384], "PBEsol": [0.793, 0.335], "LDA": [0.773, 0.299], "HSE06": [0.852, 0.36]}, "as_the_wall_passes": {"states": ["defect deep in A", "wall 8.2 Å below the pair's middle", "top of band 1", "wall 3.1 Å below the pair's middle", "top of band 2", "wall 1.9 Å above the pair's middle", "top of band 3", "wall 6.9 Å above the pair's middle", "defect deep in B"], "energies_eV": {"r²SCAN+rVV10": [0.0, -0.008, 0.213, -0.107, 0.171, 0.127, 0.629, 0.455, 0.485], "r²SCAN": [0.0, -0.008, 0.23, -0.102, 0.177, 0.102, 0.623, 0.442, 0.476], "PBEsol": [0.0, -0.007, 0.19, -0.101, 0.127, 0.079, 0.59, 0.431, 0.457], "LDA": [0.0, -0.008, 0.153, -0.108, 0.099, 0.1, 0.592, 0.452, 0.474], "HSE06": [0.0, -0.007, 0.204, -0.106, 0.142, 0.072, 0.614, 0.457, 0.492]}}, "in_r²SCAN+rVV10": {"clean_wall_energy_mJ_per_m2": 420, "single_domain": {"lattice_Å": {"a": 5.231, "b": 5.018, "c": 5.043}, "change_of_polarisation_as_the_wall_passes_by_Berry_phases_µC_per_cm2": 108.0}, "deep_in_A": {"Ta in place of Hf": {"distances_to_the_nearest_counter_ions_Å": [1.91, 1.97, 2.08, 2.09, 2.18, 2.19, 2.26, 3.37], "Bader_charge": 2.92}, "N in place of O": {"distances_to_the_nearest_counter_ions_Å": [1.91, 2.06, 2.17, 3.25], "Bader_charge": -1.61}, "from_the_first_part_to_the_second_Å": [0.6, 1.58, -0.89], "furthest_move_of_a_host_atom": "O, by 0.09 Å"}, "deep_in_B": {"Ta in place of Hf": {"distances_to_the_nearest_counter_ions_Å": [1.92, 2.03, 2.04, 2.04, 2.05, 2.19, 2.22, 3.28], "Bader_charge": 3.04}, "N in place of O": {"distances_to_the_nearest_counter_ions_Å": [1.97, 2.07, 2.08, 3.28], "Bader_charge": -1.69}, "from_the_first_part_to_the_second_Å": [1.83, 2.11, -1.72], "furthest_move_of_a_host_atom": "O, by 0.13 Å"}, "at_the_lowest_of_the_wall's_places": {"Ta in place of Hf": {"distances_to_the_nearest_counter_ions_Å": [1.93, 1.95, 2.05, 2.08, 2.16, 2.21, 2.25, 3.29], "Bader_charge": 2.94}, "N in place of O": {"distances_to_the_nearest_counter_ions_Å": [1.95, 2.06, 2.13, 2.9], "Bader_charge": -1.66}, "from_the_first_part_to_the_second_Å": [0.73, 1.5, -1.0], "furthest_move_of_a_host_atom": "O, by 0.12 Å"}}, "from_the_last_filled_level_to_the_first_empty_one_on_the_k-mesh_deep_in_A_deep_in_B_and_at_the_lowest_place_eV": {"r²SCAN+rVV10": [3.81, 3.28, 3.88], "HSE06": [4.75, 4.18, 4.82], "with_the_walls_and_no_defect": {"r²SCAN+rVV10": 4.94, "HSE06": 6.09}}, "structure_in_r²SCAN+rVV10": {"about": "The atoms within 3.9 Å of the first-named part of the defect at the lowest of the wall's places, in Å from it.", "atoms": ["Ta 0.000 0.000 0.000", "O 0.604 -1.047 -1.506", "N 0.733 1.500 -0.998", "O -1.755 0.449 -0.951", "O 1.181 0.925 1.434", "O -1.282 -1.414 1.017", "O -1.286 1.147 1.391", "O 1.209 -1.613 0.999", "O -1.885 -2.156 -1.614", "Hf 2.460 2.200 0.024", "Hf -2.556 2.224 0.058", "Hf 2.481 -0.416 2.402", "Hf -0.047 2.539 2.405", "Hf 2.332 -0.316 -2.589", "Hf -2.556 -0.414 2.380", "O 3.346 0.517 -1.042", "Hf -0.056 -2.673 2.373", "Hf -0.148 2.454 -2.596", "O 0.661 -0.948 3.387", "Hf -2.678 -0.341 -2.604", "Hf -0.173 -2.825 -2.602", "O 0.805 -3.665 -1.031"]}, "run_times": ["r²SCAN+rVV10 relaxation of the unit cell in our DFT code, with starts or steps proposed by the learned potential PET-MAD, and its Berry phases (12 atoms): 73 s on 8 vCPUs (AMD EPYC).", "r²SCAN+rVV10 relaxations and elastic bands of a clean wall in our DFT code, with starts or steps proposed by the learned potential PET-MAD (108 atoms): 2,751 s on 8 vCPUs (AMD EPYC).", "r²SCAN+rVV10 single points in our DFT code, with a search for lower electronic states (108 atoms): 905 s on 8 vCPUs (AMD EPYC).", "r²SCAN+rVV10 relaxations and elastic bands of the clean wall in the defect's cell, in our DFT code, with starts or steps proposed by the learned potential PET-MAD (216 atoms): 2,625 s on 32 vCPUs (AMD EPYC).", "r²SCAN+rVV10 relaxations of the defect with the wall at one place, in our DFT code, with starts or steps proposed by the learned potential PET-MAD, 6 runs (216 atoms): 369 to 977 s each on 16 vCPUs (AMD EPYC, Intel Xeon).", "r²SCAN+rVV10 relaxations in our DFT code, where the defect's forms at the wall's places differed, from each other's (216 atoms): 1,447 s on 16 vCPUs (AMD EPYC).", "a search by the learned potential PET-MAD for forms of the defect with one anion moved far, and r²SCAN+rVV10 relaxations in our DFT code of any low ones, 6 runs: 167 to 226 s each on 16 vCPUs (AMD EPYC, Intel Xeon).", "r²SCAN+rVV10 elastic bands of one step of the wall, in our DFT code, with starts or steps proposed by the learned potential PET-MAD, 3 runs (216 atoms): 3,743 to 5,427 s each on 16 vCPUs (Intel Xeon).", "r²SCAN+rVV10 single points in our DFT code, with a search for lower electronic states, 2 runs (216 atoms): 1,195 to 3,030 s each on 16 vCPUs (AMD EPYC).", "r²SCAN relaxation of the unit cell in our DFT code, with starts or steps proposed by the learned potential PET-MAD, and its Berry phases (12 atoms): 61 s on 8 vCPUs (AMD EPYC).", "r²SCAN single points in our DFT code, with a search for lower electronic states, 2 runs (216 atoms): 1,281 to 2,532 s each on 16 vCPUs (AMD EPYC).", "PBEsol relaxation of the unit cell in our DFT code, with starts or steps proposed by the learned potential PET-MAD, and its Berry phases (12 atoms): 63 s on 8 vCPUs (AMD EPYC).", "PBEsol single points in our DFT code, with a search for lower electronic states, 2 runs (216 atoms): 302 to 766 s each on 16 vCPUs (AMD EPYC).", "LDA relaxation of the unit cell in our DFT code, with starts or steps proposed by the learned potential PET-MAD, and its Berry phases (12 atoms): 55 s on 8 vCPUs (AMD EPYC).", "LDA single points in our DFT code, with a search for lower electronic states, 2 runs (216 atoms): 310 to 1,179 s each on 16 vCPUs (AMD EPYC, Intel Xeon).", "HSE06 relaxation of the unit cell in our DFT code, with starts or steps proposed by the learned potential PET-MAD (12 atoms): 63 s on 8 vCPUs (AMD EPYC).", "HSE06 single points in our DFT code, with a search for lower electronic states (216 atoms): 168 s on one H200.", "HSE06 single points in our DFT code, with a search for lower electronic states (216 atoms): 12,104 s on 32 vCPUs (AMD EPYC)."]}